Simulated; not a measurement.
{"formula": "Y4Hf3O12", "space_group": "P-1", "property": "point defect", "of": {"defect": "Y vacancy", "site": ["Y", "2i", 0.1139, 0.1332, 0.4016]}, "method": {"name": "r²SCAN supercell at one k-point, searched from several starting structures in PBEsol, corrected for its size, and set against HSE06's band edges", "program": "VASP 6.6.1, with our DFT code for the band edges and the permittivity, and pydefect 0.10.1 for the correction", "known_error": "This sort of defect wasn't checked systematically, but donors' levels deeper than 0.1 eV were 0.4 eV from measured ones on average, and anion vacancies' 0.6 eV, and localised holes were up to 0.8 eV too deep; formation energies were 0.5 eV off for Schottky and Frenkel pairs, nearly all in halides, and a like calculation of neutral oxygen vacancies was 0.8 eV off."}, "notes": ["Each charge's spin was chosen at a k-point that splits degenerate levels, and in PBEsol unless another came close there, so a higher one may be the true one. Only the nearest neighbours are listed, so longer bonds may be left out. HSE06 often makes so wide a gap too narrow, by a few tenths of an eV or, in the widest, by over 2 eV, so levels may lie further from one edge or both than is given, and one just inside the true gap may be missed. The edges' error also passes into the formation energies of charged states, and of those with a shallow or localised carrier.", "The remaining notes are on the crystal's structure and ground state.", "The gap in r²SCAN is typically 20 to 30% too narrow, by our tests."], "caution": "Some of these results are doubtful; see the notes after them.", "structure": {"cell": {"a": 6.336, "b": 6.432, "c": 12.714, "alpha": 99.26, "beta": 99.21, "gamma": 99.31}, "sites": [["Y", "2i", 0.1139, 0.1332, 0.4016], ["Y", "2i", 0.1909, 0.3888, 0.6822], ["Y", "2i", 0.2045, 0.3902, 0.1815], ["Y", "2i", 0.358, 0.6951, 0.9483], ["Hf", "2i", 0.1073, 0.1426, 0.9055], ["Hf", "2i", 0.3525, 0.6708, 0.4476], ["Hf", "2i", 0.4911, 0.9929, 0.7467], ["O", "2i", 0.0647, 0.8337, 0.9622], ["O", "2i", 0.0698, 0.4129, 0.8426], ["O", "2i", 0.0916, 0.8182, 0.4615], ["O", "2i", 0.0952, 0.4338, 0.343], ["O", "2i", 0.1796, 0.0545, 0.7165], ["O", "2i", 0.1851, 0.0328, 0.2039], ["O", "2i", 0.3132, 0.402, 0.028], ["O", "2i", 0.3287, 0.423, 0.534], ["O", "2i", 0.4223, 0.076, 0.9046], ["O", "2i", 0.4263, 0.7005, 0.2944], ["O", "2i", 0.4273, 0.6835, 0.7783], ["O", "2i", 0.476, 0.1161, 0.4106]], "relaxed_in": "r²SCAN", "starting_structure": "a guess, made by putting other elements into another crystal's structure, and relaxing or resizing it with learned potentials"}, "values": {"host_band_gap_eV": 6.12, "stable_charges": null, "transition_levels": [{"charges": "+1/0", "above_valence_band_eV": 1.19, "below_conduction_band_eV": 4.93}, {"charges": "0/-1", "above_valence_band_eV": null, "below_conduction_band_eV": null}, {"charges": "-1/-2", "above_valence_band_eV": null, "below_conduction_band_eV": null}, {"charges": "-2/-3", "above_valence_band_eV": 1.87, "below_conduction_band_eV": 4.25, "kind": "hole localised at the defect"}], "formation_energy_with_fermi_level_at_valence_band_top_eV": {"+1": 3.98, "0": 5.16, "-1": null, "-2": 8.61, "-3": 10.48}, "formation_energy_with_fermi_level_in_mid_gap_eV": 1.31, "growth_for_these_energies": {"favours_the_defect": "most", "chemical_potentials_from_elements_at_0_K_eV": {"Y": -8.07}, "in_equilibrium_with": ["O₂ gas at 1000 K and 1 bar", "solid Y₂Hf₄O₁₁ from our own calculations"]}, "opposite_growth": {"chemical_potentials_from_elements_at_0_K_eV": {"Y": -1.04}, "in_equilibrium_with": ["solid Y₂O₃ from the Materials Project", "solid Hf₆O (structure by analogy)"], "adds_to_formation_energy_eV": 7.04}, "unpaired_electrons": {"+1": 2, "0": 1, "-1": 0, "-2": 1, "-3": 0}}, "ground_state": {"method": "r²SCAN", "program": "our DFT code", "energy_above_hull_meV_per_atom": 10, "magnetic_order": "none"}, "notes_on_the_results": {"notes": ["Charges from +3 to −3 were calculated, in a supercell of 114 atoms whose images lie 9.7 Å apart. There, at one mean-value k-point, away from Γ, VASP relaxed 73 defect structures with PBEsol, and then, with r²SCAN, the best at each charge that the defect held. A relaxation stops, often at its first step in the second functional, once it is predicted to gain under 4 meV more in the first or 8 meV in the second, and that gain is counted. One that runs out of steps may have up to 50 meV left. The size correction (after Kumagai and Oba) uses a static permittivity of 17 to 21 by axis. Of three sites it is on the one that is lowest at a charge of −3, by 0.17 and 0.27 eV in PBEsol. Its other charges were started only there, and on another site its levels may differ. Of the four sites that Y has, only three were calculated.", "Aligned by the mean electrostatic potential, HSE06's valence-band top lies 0.73 eV below r²SCAN's, and its conduction-band bottom 0.34 eV above r²SCAN's, whose gap is 5.05 eV with the supercell's settings. These values leave out spin–orbit coupling, which hardly changes the ground state's gap. Unless it is said below, a deep level stays put while those edges move, so its depth changes by that edge's shift.", "At the level (−2/−3) the hole is localised on a pair of O that were 2.49 Å apart. Its energy is taken from the orbital that it empties, in the distorted cell with that orbital filled, since r²SCAN would spread it out, and moves with the valence-band top from r²SCAN to HSE06.", "At a charge of −3, its 7 nearest O (at first 2.20 to 2.62 Å away) move by 0.1 to 0.3 Å outwards. At a charge of 0, with one unpaired electron and 90% of the atoms' spin on two O, one O atom nearby moves 1.0 Å, and then has 1 O at 1.35 Å, while one other O atom moves 1.0 Å. At a charge of +1, with two unpaired electrons and 86% of the atoms' spin on two O, one O atom nearby moves 1.2 Å towards the site, and then has 1 O at 1.24 Å, while one other O atom moves 1.0 Å towards the site. At a charge of −2 the defect has the localised hole. It is shared by two O, which close from 2.49 to 2.19 Å and hold 53% and 29% of its orbital.", "At a charge of −1 it or the atoms near it can rearrange, but the best such structure that was found misses being stable by 0.32 eV where it comes nearest: its 7 nearest O (at first 2.20 to 2.62 Å away) move by up to 0.3 Å outwards and 0.3 Å inwards, and two O have formed a bond of 1.51 Å.", "The following capture's numbers are only for information, and aren't settled, since the energy of one of its two charges isn't. At a charge of 0 the defect can capture an electron from the conduction-band bottom, which frees 4.07 eV. The atoms then rearrange, by 11.1 amu^½ Å in mass-weighted distance, and give 1.79 eV to phonons, so the emission peaks at 2.29 eV. Of that relaxation, 0.35 eV is the correction for the cell's size, mostly for the ions' polarisation beyond it. The motion and its forces are only those within the cell. An atom moves by 1.5 Å or more, so that distance is too long if a like site lies nearer. By the forces that set off that motion, the phonons' mean energy is 78 meV, and so the Huang–Rhys factor is 23. That makes the band 0.88 eV wide at half its height in the cold, and 0.92 eV at 300 K. The two states' parabolas cross 0.73 eV up, which is the classical barrier to capture without light. Any error in HSE06's gap passes into these energies. This capture is at the level (0/−1), 2.04 eV above the valence-band top and 4.07 eV below the conduction-band bottom. That isn't among the levels above, since the state at a charge of −1 misses being stable by 0.32 eV where it comes nearest. In that state, its 7 nearest O (at first 2.20 to 2.62 Å away) move by up to 0.3 Å outwards and 0.3 Å inwards, and two O have formed a bond of 1.51 Å.", "At a charge of +2 and −1 at least one starting structure didn't settle, or rearranged the whole cell, and is left out. At a charge of −1 or above, the vacancy's holes can bond the anions around it in many ways. So further starting structures brought those anions together, or moved one towards the empty site. The most promising new structures, if any, were also relaxed in r²SCAN, and count where it finds them clearly lower. A still lower one isn't ruled out.", "These further numbers aren't settled. States at a charge of +3 and +2 aren't counted, since this method can't put a further, loosely held hole on the same footing as the trapped first one. If they are counted, then by r²SCAN's own states, at +3, +2, +1, 0, −1, −2 and −3, without the trapped one, (+3/+2) lies 0.36 eV above the valence-band top, and (+2/+1) lies 0.91 eV above the valence-band top.", "The closed shell at a charge of −1 came out unstable beside a stable open one, from whose structure it wasn't started. So a lower form or spin of it may have been missed, and its energy and levels aren't settled. By this method a hole also traps itself in the perfect crystal, by 0.72 eV, so no more than the rest of its depth binds it to the defect.", "These numbers aren't settled, and are only for information. The charges that came out stable are +1, 0, −2 and −3. With the Fermi level at the valence-band top, the formation energy came out at 7.21 eV at a charge of −1. Counted from the valence-band top, the runs put the level (0/−2) at 1.73 eV.", "O₂ is taken as no richer than at 1000 K and 1 bar, and all else is at 0 K. With the Fermi level less than 2.62 eV below the conduction-band bottom its energy is below zero, so it would form until it had pushed the Fermi level back.", "The remaining notes are on the crystal's structure and ground state.", "The crystal lies 10 meV per atom above another structure of this formula, one from our own calculations in space group P-1 too but with its atoms arranged differently."]}, "run_times": {"this_property": ["Our DFT code, r²SCAN single point (38 atoms, 24 k-points): 10 s on 16 vCPUs (AMD EPYC).", "Our DFT code, HSE06 single point with band energies (38 atoms, 12 k-points, bands at 6 k-points): 7.8 min on 16 vCPUs (AMD EPYC).", "Our DFT code, r²SCAN single point with band energies (38 atoms, 50 k-points, bands at 4 k-points): 20 s on 16 vCPUs (Intel Xeon).", "Our DFT code, r²SCAN DFPT Γ-point phonons, permittivity and Born charges with their ground state (38 atoms, 24 k-points, further k-points of its own for the field's response): 3.6 min on 16 vCPUs (AMD EPYC).", "pydefect, finite-size charge corrections, 92 runs: 2 to 11 s each on 4 vCPUs, summing to 4.2 min.", "Its runs, timed or not, include those on the perfect crystal, and any on an element, but not those behind its hull of competing phases."]}}